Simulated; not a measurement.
{"formula": "Sr2CdGe2OS6", "space_group": "P-42_1m", "property": "relaxed structure and ground state", "method": {"name": "MS2", "program": "VASP 6.6.1", "in_general": "The crystal is relaxed with density functional theory in VASP, a plane-wave PAW code, using MS2, a meta-GGA functional, with spin. DFT starts from a learned potential's guess (PET-MAD or PET-OMat) where that lies near the starting structure, and from the starting structure too where the guess goes far. A few collinear magnetic orders are tried wherever a moment survives, and the relaxation keeps the starting symmetry unless such an order lowers it. All this is at 0 K, for perfectly ordered crystals, without zero-point energy, spin–orbit coupling, a Hubbard U or long-range dispersion forces. VASP gives the energies, forces and stresses, and our own optimiser moves the atoms and the cell, with the stress corrected for the finite cutoff. In our tests, runs on one structure settled in states up to 0.17 eV per atom apart, and volumes were up to 8% too small."}, "values": {"volume_Å3_per_atom": 24.17, "density_g_per_cm3": 3.67, "formation_energy_eV_per_atom": -1.332, "band_gap_eV": 2.95, "least_direct_gap_eV": 3.01, "magnetic_order": "none"}, "structure": {"cell": {"a": 9.646, "c": 6.235}, "sites": [["Sr", "4e", 0.1559, 0.6559, 0.487], ["Cd", "2a", 0, 0, 0], ["Ge", "4e", 0.3767, 0.8767, 0.0931], ["O", "2c", 0, 0.5, 0.7888], ["S", "4e", 0.3666, 0.8666, 0.7485], ["S", "8f", 0.0624, 0.1855, 0.7358]], "relaxed_in": "MS2", "starting_structure": "a measured one from the Crystallography Open Database", "before_relaxation": {"space_group": "P-42_1m", "cell": {"a": 9.608, "c": 6.208}, "sites": [["Sr", "4e", 0.1563, 0.6563, 0.4885], ["Cd", "2a", 0, 0, 0], ["Ge", "4e", 0.3757, 0.8757, 0.0952], ["O", "2c", 0, 0.5, 0.7896], ["S", "4e", 0.3658, 0.8658, 0.75], ["S", "8f", 0.0624, 0.1842, 0.734]]}}, "measured": ["The calculation began from the structure of COD 7245028 (Tian et al., RSC Advances, 2022, doi:10.1039/D2RA02605H)."], "notes_on_the_results": {"notes": ["Relaxed Sr₂CdGe₂OS₆: space group P-42_1m, 24 atoms in the primitive cell, 24.17 Å³ per atom, 3.67 g/cm³", "Neighbours: Sr has 1 O at 2.84 Å and 7 S at 3.03 to 3.30 Å. Cd has 4 S at 2.51 Å [CdS₄ tetrahedron, angles 98 to 116°]. Ge has 1 O at 1.84 Å and 3 S (1 at 2.15 and 2 at 2.21 Å) [GeOS₃ tetrahedron, angles 100 to 117°]. O has 2 Ge at 1.84 Å (133° apart) and 2 Sr at 2.84 Å. S1 has 1 Ge at 2.15 Å and 3 Sr (2 at 3.16 and 1 at 3.30 Å). S2 has 1 Ge at 2.21 Å, 1 Cd at 2.51 Å (Ge–S–Cd 110°) and 2 Sr at 3.03 and 3.06 Å. The shortest Ge–Ge distance is 3.36 Å, Sr–Ge 3.77 Å and Cd–Ge 3.87 Å.", "Formation energy: −1.332 eV per atom, from fcc Sr (space group Fm-3m), hcp Cd (space group P6_3/mmc), Ge (space group Fd-3m), O₂ molecules and orthorhombic S₈ (space group Fddd).", "Magnetism: no moments survive from a start with parallel spins.", "Band gap (MS2): 2.95 eV, indirect, from Z to Γ. The least direct gap is 3.01 eV, at Γ."]}, "run_times": {"this_calculation": ["The learned potential PET-MAD, first guess at the structure, which DFT may not use (24 atoms): 12 s on 4 vCPUs (AMD EPYC).", "VASP, MS2 single point (24 atoms, 8 k-points, spin-polarised, light settings): 16 min on 4 vCPUs (AMD EPYC).", "VASP, MS2 single point (24 atoms, 45 k-points): 5.8 min on 16 vCPUs (AMD EPYC).", "The learned potential PET-OMat, finite-difference Hessian to precondition DFT's relaxation (24 atoms): 10 s on 4 vCPUs (AMD EPYC).", "VASP, MS2 relaxation (24 atoms, 8 k-points, 3 steps): 25 min on 16 vCPUs (AMD EPYC).", "VASP, MS2 single point with band energies (24 atoms, 16 k-points, bands at 53 k-points): 35 min on 16 vCPUs (Intel Xeon).", "Together these used 18 vCPU-hours."]}}